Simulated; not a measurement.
{"formula": "Mn3O4(OH)2", "space_group": "C2/m", "property": "a calculation that gave no result", "of": {"calculation": "magnetocrystalline anisotropy", "settings": {"functional": "r2SCAN", "self-consistent": false}}, "method": {"name": "magnetocrystalline anisotropy, for the crystal as relaxed in r²SCAN+U (U = 1.7 eV on Mn)", "program": "dft"}, "notes": ["The remaining notes are on the crystal's structure and ground state.", "In our tests on oxides, the gap in r²SCAN with a U missed measured ones by 0.5 eV on average, and was about as often too wide as too narrow.", "r²SCAN+U can choose the wrong magnetic order, or give one to a crystal that really has none."], "structure": {"cell": {"a": 14.884, "b": 2.879, "c": 4.603, "beta": 90.9}, "sites": [["Mn", "2a", 0, 0, 0], ["Mn", "4i", 0.3565, 0, 0.5261], ["O", "4i", 0.1125, 0, 0.2205], ["O", "4i", 0.2031, 0, 0.7005], ["O", "4i", 0.4564, 0, 0.2226], ["H", "4i", 0.1801, 0, 0.9006]], "relaxed_in": "r²SCAN+U (U = 1.7 eV on Mn)", "starting_structure": "a calculated one from the Materials Project"}, "ground_state": {"method": "r²SCAN+U", "program": "dft", "energy_above_hull_meV_per_atom": 10, "magnetic_order": "antiferromagnetic"}, "notes_on_the_results": {"notes": ["The anisotropy is not settled, since the spins' response to spin–orbit coupling comes out unstable. An unstable response may be the method's fault, or the calculated collinear order may be no minimum."]}, "run_times": {"this_calculation": ["r²SCAN single point with force-theorem magnetic anisotropy, stopped by an error, 3 runs (22 atoms, 60 k-points, spin-polarised): 84 s to 1.9 min each on 16 vCPUs (Intel Xeon), summing to 5.0 min."]}}